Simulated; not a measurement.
{"formula": "Ni5O4(AsO4)2", "space_group": "C2", "property": "band gap and magnetic moments under pressure", "method": {"name": "r²SCAN+U (U = 2.4 eV on Ni), from cells of slightly less and more volume with the shape and atoms relaxed, at 0 K", "program": "dft", "known_error": "In our tests of r²SCAN on nine mostly stiff crystals without moments, the gap's dE/d ln V was on average 1.0 eV from the measured one and its dE/dP 7 meV per GPa, though a soft crystal's error per GPa can be many times that, and those tests say nothing of a magnet's slopes."}, "notes": ["The remaining notes are on the crystal's structure and ground state.", "In our tests on oxides, the gap in r²SCAN with a U missed measured ones by 0.5 eV on average, and was about as often too wide as too narrow.", "r²SCAN+U can choose the wrong magnetic order, or give one to a crystal that really has none.", "With a U, an order of the d orbitals can distort a crystal far more than it really does."], "caution": "Some of these results are doubtful; see the notes after them.", "structure": {"cell": {"a": 9.328, "b": 8.63, "c": 5.054, "beta": 96.25}, "sites": [["Ni", "2a", 0, 0, 0], ["Ni", "2a", 0, 0.3314, 0], ["Ni", "2a", 0, 0.6637, 0], ["Ni", "2b", 0, 0.4887, 0.5], ["Ni", "2b", 0, 0.8428, 0.5], ["As", "4c", 0.1846, 0.1662, 0.5522], ["O", "4c", 0.0905, 0.4939, 0.8451], ["O", "4c", 0.0928, 0.8314, 0.8615], ["O", "4c", 0.1175, 0.1676, 0.8567], ["O", "4c", 0.1304, 0.009, 0.3735], ["O", "4c", 0.1305, 0.6623, 0.3836], ["O", "4c", 0.1309, 0.3276, 0.3768]], "relaxed_in": "r²SCAN+U (U = 2.4 eV on Ni)", "starting_structure": "a calculated one from the Materials Project"}, "values": {"gap_slope_with_pressure_meV_per_GPa": -0.3, "gap_slope_with_log_volume_eV": 0.03, "least_direct_gap_slope_with_log_volume_eV": -0.11, "log_moment_slope_with_log_volume": 0.71, "hydrostatic_bulk_modulus_GPa": 111}, "ground_state": {"method": "r²SCAN+U", "program": "dft", "energy_above_hull_meV_per_atom": 96, "band_gap_eV": 0.12, "magnetic_order": "ferrimagnetic"}, "notes_on_the_results": {"notes": ["With 1% less and more volume (steps of 0.01 in ln V), and the shape and atoms relaxed, in the same magnetic order, the pressure changes by +1.14 and −1.09 GPa, which is a bulk modulus of 111 GPa. Each 1% of volume changes a by 0.39%, b by 0.26% and c by 0.33%, and the angles too.", "The r²SCAN+U gap changes by 0 meV when squeezed and by 0 meV when stretched, so dE/d ln V is 0.03 eV and dE/dP is −0.3 meV per GPa.", "The least direct gap changes by +1 meV when squeezed and by −1 meV when stretched, so its dE/d ln V is −0.11 eV and its dE/dP is 1.0 meV per GPa.", "The integral of the spin density's size, which is 0.46 μB per atom, changes by −0.71% when squeezed and by +0.71% when stretched, so d ln m/d ln V is 0.71. The net moment doesn't change.", "A slope of under 1 eV in the volume is within the method's error, so even its sign is unsure.", "The remaining notes are on the crystal's structure and ground state.", "The crystal's relaxation began in space group C2/m with 19 atoms in the primitive cell, and didn't keep that symmetry."]}, "run_times": {"this_property": ["r²SCAN+U relaxation in a fixed cell, 7 runs (19 atoms, 196 k-points, spin-polarised): from 50 s (1 step) to 2.2 min (7 steps) on 16 vCPUs (AMD EPYC), summing to 11 min.", "r²SCAN+U single point with band energies, 3 runs (19 atoms, 196 k-points, bands at 193 k-points, spin-polarised): 72 to 75 s each on 16 vCPUs (AMD EPYC), summing to 3.7 min.", "Together these used 4.0 vCPU-hours."]}}